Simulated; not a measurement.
{"formula": "BaBiO3", "space_group": "P2_1/c", "property": "point defect", "of": {"defect": "interstitial H"}, "method": {"name": "HSE06 supercell at one k-point, with the atoms held where r²SCAN left them after a search in PBEsol, and corrected for its size", "program": "VASP 6.6.1, with our DFT code for the band gap and the permittivities, and pydefect 0.10.1 for the correction", "known_error": "Hydrogen's levels were 0.09 eV from measured ones on average in eight semiconductors."}, "notes": ["Charges from +1 to −1 were calculated, in a supercell of 80 atoms whose images lie 12.3 Å apart. There, at one mean-value k-point, away from Γ, VASP relaxed twelve defect structures with PBEsol, and then, with r²SCAN, the best at each charge that the defect held. A relaxation stops, often at its first step in the second functional, once it is predicted to gain under 4 meV more in the first or 8 meV in the second, and that gain is counted. One that runs out of steps may have up to 50 meV left. The size correction (after Kumagai and Oba) uses a static permittivity of 31 to 39 by axis.", "Only its likeliest places were calculated, so a lower one may have been missed. Only the nearest neighbours are listed, so longer bonds may be left out."], "caution": "Some of these results are doubtful; see the notes after them.", "structure": {"cell": {"a": 6.2, "b": 6.154, "c": 10.645, "beta": 125.31}, "sites": [["Ba", "4e", 0.243, 0.0103, 0.7491], ["Bi", "2a", 0, 0, 0], ["Bi", "2d", 0.5, 0, 0.5], ["O", "4e", 0.1871, 0.2455, 0.461], ["O", "4e", 0.2127, 0.7295, 0.4616], ["O", "4e", 0.3103, 0.0071, 0.2395]], "relaxed_in": "r²SCAN", "starting_structure": "a measured one from the Crystallography Open Database"}, "values": {"host_band_gap_eV": 0.7, "stable_charges": [1, 0], "further_charges_may_be_stable": true, "transition_levels": [{"charges": "+1/0", "above_valence_band_eV": null, "below_conduction_band_eV": null}]}, "ground_state": {"method": "r²SCAN", "program": "our DFT code", "energy_above_hull_meV_per_atom": 0, "magnetic_order": "none"}, "notes_on_the_results": {"notes": ["VASP then ran HSE06 on three of the defect's structures and on the perfect cell, with the atoms held. Those are the states that were stable in r²SCAN or might become so, and the hybrid hasn't tested any other charge. The valence-band top is the perfect cell's highest level, moved by r²SCAN's step from its k-point to the true top, and the gap of 0.7 eV is HSE06's by our DFT code. These values leave out spin–orbit coupling, which narrows the ground state's gap by 0.08 eV.", "As the Fermi level rises through the gap, the defect's charge goes from +1 to 0. (+1/0) isn't settled: at a charge of 0, not every starting structure settled in the search for a distortion that traps its electron. It isn't known whether the defect can turn negative.", "Counting from the valence-band top, the study from r²SCAN's energies, in the same gap, has (+1/0) not settled.", "At a charge of +1, it has 1 O at 1.00 Å.", "These further numbers aren't settled. By HSE06's own states, at +1, 0 and −1, (+1/0) lies 0.21 eV inside the conduction band.", "The remaining notes are on the crystal's structure and ground state.", "In r²SCAN, a gap as narrow as this crystal's is often half the real one, or less."]}, "run_times": {"this_property": ["Our DFT code, r²SCAN single point (20 atoms, 36 k-points): 12 s on 4 vCPUs (AMD EPYC).", "Our DFT code, r²SCAN single point (20 atoms, 108 k-points): 12 s on 16 vCPUs (AMD EPYC).", "Our DFT code, HSE06 single point with band energies (20 atoms, 48 k-points, bands at 7 k-points): 5.0 min on 16 vCPUs (AMD EPYC).", "Our DFT code, r²SCAN single point with band energies (20 atoms, 75 k-points, bands at 4 k-points): 9 s on 16 vCPUs (AMD EPYC).", "Our DFT code, r²SCAN DFPT Γ-point phonons, permittivity and Born charges with their ground state (20 atoms, 72 k-points, 384-point k-mesh for the density and further k-points of its own for the field's response): 4.7 min on 16 vCPUs (AMD EPYC).", "pydefect, finite-size charge corrections, 14 runs: 2 to 3 s each on 4 vCPUs (Intel Xeon), summing to 31 s.", "Its runs, timed or not, include those on the perfect crystal, and the semilocal search for the defect's structures."]}}